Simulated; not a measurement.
{"formula": "LiBH4", "space_group": "Ama2", "property": "relaxed structure and formation energy", "method": {"name": "r²SCAN", "program": "dft", "known_error": "On compounds other than oxides and halides in our tests, it missed measured formation enthalpies by 0.06 eV per atom and volumes by 1.6% on average. Its competing phases and elements may have used one too. Put on one zero, their energies agreed within 0.13 meV per atom in nine of ten, but about one magnetic run in fifty ended in another state."}, "notes": ["A learned potential took the relaxation's first steps, and DFT finished it. No distortion of lower symmetry was looked for, except any that an order of spins or orbitals brings, so the crystal may be unstable against one.", "The hull is built from a list of measured and predicted phases of these elements, in the same method. Most of those were relaxed by a learned potential and then loosely by DFT, which in a few left the potential's cell as it was.", "The formation energy leaves out zero-point energy, which matters with so much hydrogen.", "A label such as H1 counts that element's sites, in the structure's order.", "The formation energy is relative to bcc Li, α-rhombohedral B and H₂ molecules.", "A real form can lie above another if it is made at high pressure or temperature. DFT can also misrank two forms, as r²SCAN puts rutile above anatase, and hcp Co above bcc.", "The gap in r²SCAN is typically 20 to 30% too narrow, by our tests."], "values": {"formation_energy_eV_per_atom": -0.353, "energy_above_hull_meV_per_atom": 20, "cohesive_energy_eV_per_atom": 3.2, "band_gap_eV": 5.94, "gap_is_direct": false, "least_direct_gap_eV": 6.69, "density_g_per_cm3": 0.72, "volume_Å3_per_atom": 8.34, "magnetic_order": "none", "dimensions_of_bonding": 3, "is_polar": true, "nearest_neighbours_Å": {"B–H": 1.21, "Li–H": 2.0}, "neighbours": {"Li": "8 H (6 at 2.00 to 2.07 and 2 at 2.35 Å)", "B": "4 H (1 at 1.21 and 3 at 1.22 Å)", "H1": "1 B at 1.22 Å and 2 Li at 2.07 Å", "H2": "1 B at 1.21 Å and 2 Li at 2.00 Å", "H3": "1 B at 1.22 Å and 2 Li at 2.03 and 2.35 Å"}, "shortest_distances_of_other_pairs_Å": {"Li–B": 2.46, "Li–Li": 3.14}, "lowest_mixture_of_other_formulas": [{"formula": "LiBH3", "space_group": "C2/m", "share_of_atoms": 0.833, "formation_energy_eV_per_atom": -0.373, "structure_is_from": "Alexandria"}, {"formula": "H2", "share_of_atoms": 0.167}], "energy_above_that_mixture_meV_per_atom": -42}, "measured": ["Measured on LiBH4 (Pnma): density 660 kg/m³, or 0.66 g/cm³ (298 K).", "Measured on LiBH4 (Pnma): density 0.67 g/cm³.", "Measured on LiBH4 (Pnma): density 0.666 g/cm³.", "Measured on LiBH4 (Pnma): formation enthalpy -190 kJ/mol (at 298 K, by solution calorimetry).", "Measured on LiBH4 (Pnma): formation enthalpy -190.8 kJ/mol (298 K)."], "structure": {"cell": {"a": 6.275, "b": 5.653, "c": 5.642}, "sites": [["Li", "4a", 0, 0, 0], ["B", "4b", 0.25, 0.2359, 0.2385], ["H", "4b", 0.25, 0.0206, 0.2398], ["H", "4b", 0.25, 0.2878, 0.4473], ["H", "8c", 0.0922, 0.3152, 0.1408]], "relaxed_in": "r²SCAN", "before_relaxation": {"source": "a calculated one from the Materials Project", "space_group": "Ama2", "cell": {"a": 6.395, "b": 5.632, "c": 5.579}, "sites": [["Li", "4a", 0, 0, 0], ["B", "4b", 0.25, 0.2333, 0.2575], ["H", "4b", 0.25, 0.0172, 0.2494], ["H", "4b", 0.25, 0.2773, 0.4718], ["H", "8c", 0.0948, 0.3179, 0.1602]]}}, "notes_on_the_results": {"notes": ["Through its 8 H, Li shares edges with 2 Li and 4 B, and corners with 4 Li. Through its 4 H, B shares edges with 4 Li.", "The crystal lies 20 meV per atom above another structure of this formula, one from the Materials Project in space group Pnma. That structure has a formation energy of −0.373 eV per atom and 8.7 Å³ per atom, and is listed with 24 atoms in its primitive cell. On its own mesh of k-points, that structure's gap is 6.9 eV in r²SCAN. The Materials Project or the COD lists a sample in that space group.", "The relaxed crystal is itself among the listed phases, one from the Materials Project, and the Materials Project or the COD lists a sample in its space group.", "No moments survive from a start with parallel spins.", "The band gap is indirect, from a point near k = (0, 0.28, 0.32) to the zone-boundary point k = (0, 1, 0). The least direct gap lies at the zone-boundary point k = (0, 1, 0). Here k is in the reciprocal axes of the conventional cell."]}, "run_times": {"relaxation_and_ground_state": ["r²SCAN single point, 2 runs (12 atoms): 11 s (96 k-points, spin-polarised) and 12 s (392 k-points) on 4 vCPUs (AMD EPYC).", "r²SCAN relaxation (12 atoms, 96 k-points, 7 steps): 12 s on 4 vCPUs (AMD EPYC).", "r²SCAN single point with band energies, 3 runs (12 atoms, 96 k-points): from 7 s (bands at 14 k-points) to 13 s (bands at 105 k-points) on 4 vCPUs (AMD EPYC), summing to 27 s.", "Together these used 4.1 vCPU-minutes."]}}